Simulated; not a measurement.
{"property": "hyperfine couplings of a paramagnetic defect, as ESR and ENDOR would see them", "host": "zinc-blende GaP", "formula": "GaP", "defect": "Tc on a site of Ga", "symbol": "Tc_Ga", "charge": 1, "spin_S": "1/2", "method": "Every coupling is calculated by DFT, and not measured, in the plane-wave PAW program VASP 6.6.1 (a patched build), with the tensors as in Szász, Hornos, Marsman and Gali (Phys. Rev. B 88, 075202). Each is under its method's name: the screened hybrid HSE06; DD-PBE0, an unscreened hybrid with a share of 1/ε∞ = 0.107 of exact exchange (with ε∞ from r²SCAN in our DFT code); the meta-GGA r²SCAN; or the GGA PBEsol. With less exact exchange a trapped carrier tends to spread further. The cell has 216 sites, on r²SCAN's lattice from our DFT code, with one mean-value k-point, a cutoff of 400 eV and the PAW files Ga_GW, P_GW and Tc_sv_GW. The starting structure and the spin came from an earlier search over sites, shapes and spins, in r²SCAN and HSE06 in our DFT code. HSE06 relaxed it at that spin, aiming at forces under 0.05 eV/Å. Each method was then made self-consistent at that one structure and spin, from HSE06's orbitals. To show the one k-point's error, which is probably smaller in the hybrids, PBEsol was also run on a 2×2×2 Monkhorst–Pack mesh. The contact term includes VASP's perturbative term for the core's polarisation at Tc, which VASP finds with a GGA's potential in every method. It leaves out the frozen core's polarisation at Ga and P. No quadrupole coupling is given for Ga, as the field gradient there depends too much on the PAW file or on spin–orbit coupling. The calculation is scalar-relativistic, with no spin–orbit coupling, and so has no g shift and no orbital term. It has no vibrations either. Nuclear spins, moments and abundances are from EasySpin's table, after Stone (IAEA INDC(NDS)-0658 and 0650).", "lab_check": "For transition-metal guests' own nuclei, the method missed its check against 28 measured couplings: HSE06's median error in a coupling's size was 39%, with 8 within 30%. DD-PBE0's was 39%, r²SCAN's 51% and PBEsol's 48%. Even the 16 d³ and d⁵ ions of V to Fe, which have little orbital moment, were all too small in size in HSE06, by 30 to 57%. The 5 d⁷ and d⁸ ions of Co, Ni and Cu, whose orbital term is left out, were all too large, by 15 to 216%. For nuclei other than transition-metal guests' own, the method passed its check against 73 measured couplings of 45 centres: HSE06's median error in a coupling's size was 7%, with 65 within 30%. DD-PBE0's was 7%, r²SCAN's 10% and PBEsol's 19%. HSE06's median error in 16 measured quadrupole couplings' sizes was 8%, and 58 of 71 centres had the point group of their source's model. Signs weren't checked, and many of the measured values were read from abstracts or from others' tables. Another 8 measured centres have no finished calculation.", "known_error": "In tests in HSE06 on a few centres, the largest coupling of the atom with the most spin changed by up to 7% in a cell twice as large (5 centres, in SiC, AlN, Si₃N₄ and HfO₂), by up to 3% with a higher cutoff and finer grids (9 centres), and by under 1% when relaxed further (10). In the first two of those tests, weaker couplings changed by up to 11% and 6%. All of those were at the Γ point. For five more centres in smaller cells of InGaZnO₄, In₂O₃ and ZnO, three of them at a mean-value point, the higher cutoff and finer grids changed none by over 4%. In narrower gaps the spin reaches further, and the errors are larger: for Se⁺ in Si, in PBEsol, 512 sites on a mesh changed the nearest Si's coupling by about 20%, and a weaker one by over a factor of two. Each PAW file was tested on a few small radicals or free ions, against all-electron X2C in PySCF in the same functional, with the coupling's operator by our own code. Each isotope below has VASP's error in a for the worst test with s-like spin, and for the worst with pure p or d spin, whose a comes from polarisation alone, where there was such a test. Those errors are percentages of the all-electron HSE06 value, and a positive one lies on the side away from zero. With p or d spin, much of r²SCAN's and PBEsol's difference from HSE06 in a is this error in the core's treatment, so b and the atoms' spins compare the functionals more fairly. The field gradients weren't tested in that way. Quadrupole couplings of B, Zn, Ga, Ge and In may be somewhat off. Searching 47 defects again, with three times the random moves, found a state that was over 0.1 eV lower at 5 of their 154 stable charges (3%), all in oxides.", "definitions": "Couplings are for H = S·A·I, with the state's whole spin S, and include the sign of the isotope's magnetic moment. The isotropic part a is the contact term. The axial part b is half of the dipolar principal value of largest size, so an axial tensor has a + 2b along its axis and a − b across it. At g = 2, 28.0 MHz splits a line by 1 mT. Vzz is the electric field gradient's principal value of largest size, and η is |Vxx − Vyy|/|Vzz|. In the methods other than HSE06, b and Vzz are from the principal values whose axes lie nearest to HSE06's. An atom's spin is the net spin, in electrons, of all the space that is nearer to it than to any other atom, so a vacancy's is shared among its neighbours. The parts by angular momentum are those within its PAW sphere, which misses much of a diffuse orbital and can take in some of a neighbour's. Places are in Å from the defect's middle. They and the axes are in the Cartesian frame of the primitive cell below. A small v is a vacancy.", "notes": ["In PBEsol on the mesh a level is partly filled, or a filled one lies above an empty one, so there the state isn't a gapped ground state at this spin.", "Spin lies in the d shell of Tc. Except in high-spin d⁵ and octahedral d³, the missing orbital term can change its couplings by up to a factor of three, or even their sign."], "structure_in_HSE06": {"in_words": "One Tc lies on a 4-fold site of Ga, with 4 P at 2.30 Å.", "atoms_as_element_x_y_z_spin": ["Tc 0.00 0.00 0.00 0.79", "P -1.32 1.34 -1.32 0.00", "P -1.33 -1.33 1.32 0.00", "P 1.32 1.35 1.32 0.00", "P 1.32 -1.33 -1.33 0.00"]}, "spin_on_all_atoms_by_element": {"HSE06": {"Ga": 0.15, "P": 0.05, "Tc": 0.79}, "DD-PBE0": {"Ga": 0.17, "P": 0.14, "Tc": 0.69}, "r²SCAN": {"Ga": 0.17, "P": 0.13, "Tc": 0.69}, "PBEsol": {"Ga": 0.19, "P": 0.28, "Tc": 0.54}, "PBEsol on the mesh": {"Ga": 0.19, "P": 0.28, "Tc": 0.54}}, "isotopes": {"⁹⁹Tc": {"I": "9/2", "γ/2π_MHz/T": 9.629, "Q_barn": -0.129, "natural_abundance_percent": 0.0, "tests_on_radicals": {"with pure d spin": {"all_electron_a_in_HSE06_MHz": -621, "VASP's_error_percent": {"HSE06": 1, "r²SCAN": 2, "PBEsol": 0}}}}, "⁶⁹Ga": {"I": "3/2", "γ/2π_MHz/T": 10.248, "Q_barn": 0.171, "natural_abundance_percent": 60.108, "tests_on_radicals": {"with s-like spin": {"all_electron_a_in_HSE06_MHz": 1783, "VASP's_error_percent": {"HSE06": 1, "r²SCAN": -4, "PBEsol": 1}}, "with pure p spin": {"all_electron_a_in_HSE06_MHz": -310, "VASP's_error_percent": {"HSE06": 6, "r²SCAN": 39, "PBEsol": 2}}, "VASP's_error_in_b_in_HSE06_percent": 3}}, "³¹P": {"I": "1/2", "γ/2π_MHz/T": 17.251, "natural_abundance_percent": 100.0, "tests_on_radicals": {"with s-like spin": {"all_electron_a_in_HSE06_MHz": 1159, "VASP's_error_percent": {"HSE06": 2, "r²SCAN": -4, "PBEsol": 3}}, "with pure p spin": {"all_electron_a_in_HSE06_MHz": 131, "VASP's_error_percent": {"HSE06": 14, "r²SCAN": -21, "PBEsol": 31}}, "VASP's_error_in_b_in_HSE06_percent": -1}}}, "about_the_shells": "No symmetry was imposed on the runs. The approximate point group has those of the crystal's operations that keep the nearby atoms within 0.07 Å (0.2 Å in a flexible network, if its bonds match), and the main spins and their couplings within 15%, in HSE06 or on a mesh if one was run. Spins and tensors are averaged over it, since the supercell and its k-point often have less symmetry than the defect. Where they split like nuclei by more than that, the group found is too low. A shell is the nuclei of one element that lie about as far from the defect's middle and whose principal values match within about 5% of the largest, by symmetry or by chance. Its values are their mean, and its place, neighbours and axis are those of one of them. Only the defect's own atoms, those with the most spin and the most strongly coupled are given, and none that lies nearly as close to the defect's image in the next cell. The values are for one frozen structure, whose spin can be gathered on fewer atoms than ESR finds. A real centre that hops or tunnels between like distortions shows their average, and one on another of the host's sites may differ.", "approximate_point_group": "D2d", "shells": [{"nucleus": "⁹⁹Tc", "count": 1, "role": "the defect's own and the one with the most spin in HSE06", "place_Å": "0.00 0.00 0.00", "neighbours": "4 P at 2.30 Å", "spin_on_each_atom": {"HSE06": 0.793, "DD-PBE0": 0.688, "r²SCAN": 0.694, "PBEsol": 0.535, "PBEsol on the mesh": 0.535}, "spin_in_its_sphere_in_HSE06": {"s": 0.005, "p": -0.002, "d": 0.686}, "isotropic_a_MHz": {"HSE06": -174, "DD-PBE0": -141, "r²SCAN": -126, "PBEsol": -83.3, "PBEsol on the mesh": -82.7}, "core's_part_of_a_in_HSE06_MHz": -63.0, "axial_b_MHz": {"HSE06": 94.5, "DD-PBE0": 85.4, "r²SCAN": 73.5, "PBEsol": 55.7, "PBEsol on the mesh": 53.8}, "principal_values_in_HSE06_MHz": [-269, -269, 14.8], "axis_of_b_in_HSE06": "0.00 1.00 0.00", "quadrupole_coupling_eQVzz/h_MHz": {"HSE06": -34.2, "DD-PBE0": -30.7, "r²SCAN": -28.4, "PBEsol": -19.2, "PBEsol on the mesh": -19.1}, "η_in_HSE06": 0.0}, {"nucleus": "⁶⁹Ga", "count": 4, "place_Å": "2.73 0.04 -2.74", "from_the_nearest_atom_with_the_most_spin_Å": 3.87, "neighbours": "4 P at 2.35 to 2.42 Å", "spin_on_each_atom": {"HSE06": 0.025, "DD-PBE0": 0.026, "r²SCAN": 0.027, "PBEsol": 0.022, "PBEsol on the mesh": 0.022}, "spin_in_its_sphere_in_HSE06": {"s": 0.005, "p": 0.021, "d": 0.001}, "isotropic_a_MHz": {"HSE06": 73.7, "DD-PBE0": 75.1, "r²SCAN": 77.2, "PBEsol": 67.8, "PBEsol on the mesh": 66.4}, "axial_b_MHz": {"HSE06": 8.8, "DD-PBE0": 9.1, "r²SCAN": 9.67, "PBEsol": 7.57, "PBEsol on the mesh": 7.49}, "principal_values_in_HSE06_MHz": [91.3, 64.9, 64.9], "axis_of_b_in_HSE06": "-0.59 -0.55 0.59"}, {"nucleus": "³¹P", "count": 4, "place_Å": "1.32 1.35 1.32", "from_the_nearest_atom_with_the_most_spin_Å": 2.3, "neighbours": "1 Tc at 2.30 Å and 3 Ga at 2.40 to 2.42 Å", "spin_on_each_atom": {"HSE06": -0.003, "DD-PBE0": 0.009, "r²SCAN": 0.005, "PBEsol": 0.019, "PBEsol on the mesh": 0.019}, "spin_in_its_sphere_in_HSE06": {"s": -0.002, "p": -0.013, "d": 0.006}, "isotropic_a_MHz": {"HSE06": -44.3, "DD-PBE0": -33.3, "r²SCAN": -31.6, "PBEsol": -21.1, "PBEsol on the mesh": -20.6}, "axial_b_MHz": {"HSE06": -8.64, "DD-PBE0": -7.32, "r²SCAN": -6.86, "PBEsol": -5.89, "PBEsol on the mesh": -5.78}, "principal_values_in_HSE06_MHz": [-61.5, -41.5, -29.8], "axis_of_b_in_HSE06": "0.56 0.61 0.56"}, {"nucleus": "⁶⁹Ga", "count": 8, "place_Å": "-0.03 -2.73 -2.74", "from_the_nearest_atom_with_the_most_spin_Å": 3.87, "neighbours": "4 P at 2.35 to 2.40 Å", "spin_on_each_atom": {"HSE06": 0.005, "DD-PBE0": 0.005, "r²SCAN": 0.005, "PBEsol": 0.006, "PBEsol on the mesh": 0.007}, "spin_in_its_sphere_in_HSE06": {"s": 0.001, "p": 0.004}, "isotropic_a_MHz": {"HSE06": 11.3, "DD-PBE0": 10.6, "r²SCAN": 8.28, "PBEsol": 14.9, "PBEsol on the mesh": 14.9}, "axial_b_MHz": {"HSE06": 1.73, "DD-PBE0": 1.84, "r²SCAN": 1.96, "PBEsol": 2.19, "PBEsol on the mesh": 2.25}, "principal_values_in_HSE06_MHz": [14.8, 9.82, 9.33], "axis_of_b_in_HSE06": "0.49 0.53 0.69"}, {"nucleus": "³¹P", "count": 4, "place_Å": "-1.37 4.10 1.36", "from_the_nearest_atom_with_the_most_spin_Å": 4.54, "neighbours": "4 Ga at 2.35 to 2.37 Å", "spin_on_each_atom": {"HSE06": 0.004, "DD-PBE0": 0.006, "r²SCAN": 0.006, "PBEsol": 0.008, "PBEsol on the mesh": 0.008}, "spin_in_its_sphere_in_HSE06": {"p": 0.002}, "isotropic_a_MHz": {"HSE06": 8.25, "DD-PBE0": 8.94, "r²SCAN": 10.1, "PBEsol": 8.5, "PBEsol on the mesh": 7.6}, "axial_b_MHz": {"HSE06": 1.85, "DD-PBE0": 2.68, "r²SCAN": 2.65, "PBEsol": 3.45, "PBEsol on the mesh": 3.38}, "principal_values_in_HSE06_MHz": [12.0, 6.52, 6.28], "axis_of_b_in_HSE06": "-0.19 0.96 0.19"}, {"nucleus": "³¹P", "count": 4, "place_Å": "4.07 -1.36 -4.08", "from_the_nearest_atom_with_the_most_spin_Å": 5.93, "neighbours": "4 Ga at 2.36 to 2.37 Å", "spin_on_each_atom": {"HSE06": 0.006, "DD-PBE0": 0.007, "r²SCAN": 0.008, "PBEsol": 0.009, "PBEsol on the mesh": 0.009}, "spin_in_its_sphere_in_HSE06": {"p": 0.003}, "isotropic_a_MHz": {"HSE06": 6.36, "DD-PBE0": 6.96, "r²SCAN": 9.35, "PBEsol": 7.35, "PBEsol on the mesh": 5.95}, "axial_b_MHz": {"HSE06": 2.3, "DD-PBE0": 2.93, "r²SCAN": 3.14, "PBEsol": 3.25, "PBEsol on the mesh": 3.16}, "principal_values_in_HSE06_MHz": [10.9, 4.28, 3.84], "axis_of_b_in_HSE06": "-0.70 0.16 0.70"}, {"nucleus": "⁶⁹Ga", "count": 4, "place_Å": "-2.74 -5.45 -2.74", "from_the_nearest_atom_with_the_most_spin_Å": 6.69, "neighbours": "4 P at 2.36 to 2.37 Å", "spin_on_each_atom": {"HSE06": 0.001, "DD-PBE0": 0.002, "r²SCAN": 0.001, "PBEsol": 0.002, "PBEsol on the mesh": 0.002}, "spin_in_its_sphere_in_HSE06": {"p": 0.001}, "isotropic_a_MHz": {"HSE06": 4.45, "DD-PBE0": 4.69, "r²SCAN": 4.33, "PBEsol": 3.51, "PBEsol on the mesh": 3.27}, "axial_b_MHz": {"HSE06": 0.43, "DD-PBE0": 0.6, "r²SCAN": 0.59, "PBEsol": 0.69, "PBEsol on the mesh": 0.68}, "principal_values_in_HSE06_MHz": [5.31, 4.08, 3.98], "axis_of_b_in_HSE06": "0.55 0.64 0.55"}, {"nucleus": "⁶⁹Ga", "count": 4, "place_Å": "5.44 0.00 5.44", "from_the_nearest_atom_with_the_most_spin_Å": 7.7, "neighbours": "4 P at 2.36 to 2.37 Å", "spin_on_each_atom": {"HSE06": 0.002, "DD-PBE0": 0.002, "r²SCAN": 0.003, "PBEsol": 0.003, "PBEsol on the mesh": 0.003}, "spin_in_its_sphere_in_HSE06": {"p": 0.001}, "isotropic_a_MHz": {"HSE06": 3.43, "DD-PBE0": 3.67, "r²SCAN": 3.9, "PBEsol": 3.11, "PBEsol on the mesh": 3.1}, "axial_b_MHz": {"HSE06": 0.61, "DD-PBE0": 0.78, "r²SCAN": 0.86, "PBEsol": 0.9, "PBEsol on the mesh": 0.89}, "principal_values_in_HSE06_MHz": [4.65, 2.84, 2.8], "axis_of_b_in_HSE06": "-0.55 0.62 -0.55"}], "agreement_between_methods": {"about": "Each is against HSE06. The overlap is 1 − Σ|s − s′|/Σ(|s| + |s′|) over all atoms, and is 1 where their spins are the same. The counts and the mean are over the shells above that have a principal value of 5 MHz or more in HSE06, and the mean is of the changes' sizes, in the principal value whose axis lies nearest to that of HSE06's largest.", "DD-PBE0": {"overlap_of_the_atoms'_spins": 0.9, "shells_with_the_same_sign_of_a": "7 of 7", "same_strongest_shell": true, "mean_change_in_the_largest_principal_value_percent": 13}, "r²SCAN": {"overlap_of_the_atoms'_spins": 0.9, "shells_with_the_same_sign_of_a": "7 of 7", "same_strongest_shell": true, "mean_change_in_the_largest_principal_value_percent": 21}, "PBEsol": {"overlap_of_the_atoms'_spins": 0.74, "shells_with_the_same_sign_of_a": "7 of 7", "same_strongest_shell": true, "mean_change_in_the_largest_principal_value_percent": 28}}, "host_crystal": {"space_group": "F-43m", "primitive_cell_Å": ["2.7260 -2.7260 0.0000", "-2.7260 0.0000 -2.7260", "2.7260 2.7260 0.0000"], "supercell_matrix": [[-3, -6, -3], [-3, 0, 3], [-3, 0, -3]], "nearest_image_Å": 16.4}, "run_times": ["a rough start in PBEsol or PBEsol+U, an HSE06 relaxation, and the couplings in HSE06 and then in the three other methods, and in PBEsol on a mesh, in VASP (216 atoms): 40,434 s on 32 vCPUs (Intel Xeon)."]}